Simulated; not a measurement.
{"material": "amorphous SiO₂/largely crystalline HfO₂ with an oxide layer of 50% Gd and 50% Tm", "family": "dipole layers between amorphous silica and largely crystalline hafnia", "design": {"dopant": "Tm", "codopant": "Gd", "share": 50}, "added_cations_1e14_per_cm2": {"Gd": 3.63, "Tm": 3.63}, "method": "Learned potentials made this structure. NEP89 quenched the two films, and PET-MAD relaxed them, and then, with every mass set to 25 u, melted the middle of the stack at 5000 K, held it at 3200 K for 4.5 ps, cooled it to 1400 K in 9 ps and then to 100 K, and relaxed it. r²SCAN in VASP at 420 eV (PAW, Γ point, dipole correction) then relaxed it for up to 12 steps, towards 0.12 eV/Å. Atoms tagged 0 stayed where the potentials put them, and those tagged 2 moved as one body. A threshold shift is the vacuum step of a blank, which is the same stack with a layer of HfO₂, less this stack's. The learned potential is poor for open 4f shells, so it melted Y in place of Gd, and only the DFT relaxation tells the two apart. There Gd is trivalent, with its 4f electrons held in the core, so their levels are left out of the gap. The learned potential is poor for open 4f shells, so it melted Lu in place of Tm, and only the DFT relaxation tells the two apart. There Tm is trivalent, with its 4f electrons held in the core, so their levels are left out of the gap. Our DFT code has no PAW file of Eu, Gd or Yb with 4f in the core, so VASP calculated these cells. The undoped ones are our DFT code's.", "check_against_measurements": "This method missed its check: for six elements, differences between mean shifts were 0.32 V off, where 0.25 was allowed and predicting no change gives 0.44. That supports a large change's direction, and not its size. The other quantities are unchecked. Measured with Gd alone, in other stacks: about −0.35 V from a cap of unknown dose, though +0.11 V without the gate's silicon overlayer (Caraveo-Frescas et al., Applied Physics Letters, 2012). No measured shift was compared for Tm.", "limits": "There is no silicon channel, gate metal or fixed charge, and the layer was put at the interface by hand. The potentials have no explicit long-range electrostatics. PET-MAD's energies favour large dipoles more than r²SCAN's do, so it probably exaggerates differences between layers. The slab's free faces can set its gap. The melt's height is fixed by an assumed volume for each oxide, which the added thickness mostly repeats.", "note": "This is one small glass. Its step scatters from glass to glass by 0.6 to 1.2 V, depending on the layer, so only the mean of many is a prediction. A state's shares are of its weight inside VASP's PAW spheres, and another division would give other shares.", "caution": "Some of these results are doubtful; see the notes after them.", "zero_of_the_shifts": "The blank only adds HfO₂ to HfO₂, which should shift nothing, yet its vacuum step lies 0.26 ± 0.05 V from that of the stack with no layer, for an unknown cause. So the zero of these shifts is unsure by about that much, and those from the blank were mostly more negative than the measured ones.", "threshold_shift_of_all_cells_V": {"mean": -0.281, "standard_error": 0.082, "cells": 128, "mean_from_the_stack_with_no_layer": -0.016}, "r2SCAN": {"vacuum_step_hafnia_less_silica_eV": -2.751, "slab_gap_eV": 3.215, "highest_filled_state_shares": {"Si": 0.01, "O": 0.94, "Hf": 0.0, "Tm": 0.02, "Gd": 0.03}, "lowest_empty_state_shares": {"Si": 0.0, "O": 0.14, "Hf": 0.86, "Tm": 0.0, "Gd": 0.0}, "threshold_shift_V": 0.669, "largest_force_left_eV_per_angstrom": 1.078, "dopants": {"Gd": {"effective_coordination_number": 4.95, "oxygen_bond_angstrom": 2.262, "share_of_its_oxygens_on_Si": 0.55, "share_of_its_oxygens_on_Hf": 0.45}, "Tm": {"effective_coordination_number": 5.71, "oxygen_bond_angstrom": 2.225, "share_of_its_oxygens_on_Si": 0.45, "share_of_its_oxygens_on_Hf": 0.55}}, "Si_O_Si_bridges": 42, "oxygens_on_one_Si": 13, "O_O_bonds": 0}, "structure_from_the_learned_potentials": {"cell_angstrom": [10.5, 10.5, 29.0], "elements": "Si Si Si O O Si O Si O O O O O Si O Si O Si O O O Si O O Si O O O O O Si Si Si O Si Si O Si O O O O Si O Si O O O O O Si Si O O O Si Si O O O Si O O Si O O O O O O O O Hf O O O Hf O O O O O O O O O O O Hf Hf O O O O Hf O Hf Hf Hf Hf Hf O O O O Hf O Hf O Hf Hf O O O O Hf O O Hf O Hf Hf Hf O O Hf Hf O Hf Hf O O O O Hf O O O O O O O O O Tm O Tm O Gd Gd O O O O O Tm O Tm O O O Gd Gd O", "tags": "10000010011110101010001000001111110011000001101000111111111011110110100012221221221222211111122111212121121212221121112221122111221221211122122111111111111111111111", "positions_angstrom": [[3.444, 5.316, 11.5], [4.351, 6.326, 8.858], [2.448, 8.462, 8.009], [2.838, 4.144, 6.169], [7.627, 9.33, 5.311], [5.653, 1.527, 7.759], [5.195, 0.699, 9.056], [7.677, 0.293, 6.006], [6.146, 0.677, 6.439], [3.761, 0.032, 13.767], [7.598, 7.99, 12.316], [4.018, 6.416, 10.466], [2.068, 5.376, 12.407], [7.079, 5.138, 6.112], [8.407, 0.002, 11.875], [1.261, 4.443, 6.419], [3.561, 3.92, 10.642], [0.442, 7.311, 6.36], [3.947, 9.934, 11.033], [1.574, 8.473, 6.626], [0.241, 3.421, 5.618], [9.214, 2.897, 5.934], [7.895, 9.586, 14.338], [8.537, 1.519, 5.275], [8.112, 7.9, 5.942], [5.745, 7.101, 8.7], [7.882, 7.853, 7.562], [10.353, 6.924, 7.811], [9.911, 8.058, 10.983], [1.746, 8.401, 12.234], [0.839, 8.824, 10.908], [9.585, 0.852, 11.19], [7.492, 9.558, 12.788], [9.56, 4.914, 9.637], [7.291, 6.694, 8.552], [4.309, 4.074, 6.848], [5.984, 10.111, 12.623], [9.542, 2.525, 13.572], [3.362, 9.729, 8.357], [4.557, 2.524, 7.16], [8.149, 4.062, 5.55], [8.451, 0.153, 7.424], [8.473, 1.536, 8.292], [0.429, 10.43, 11.138], [3.778, 0.164, 9.58], [7.405, 5.312, 7.703], [1.525, 8.61, 9.443], [3.285, 7.091, 7.924], [7.002, 2.208, 8.362], [9.685, 7.836, 5.507], [4.526, 0.204, 12.356], [8.666, 7.118, 11.392], [7.831, 6.758, 10.064], [1.285, 5.932, 10.052], [9.602, 2.393, 11.9], [1.761, 8.181, 13.869], [2.653, 0.361, 14.903], [9.147, 1.223, 9.702], [1.883, 2.699, 12.099], [4.376, 4.826, 8.282], [3.114, 2.444, 11.103], [4.416, 5.083, 12.836], [2.268, 2.74, 17.713], [0.251, 5.65, 8.852], [0.984, 4.418, 8.039], [2.822, 1.456, 9.848], [0.38, 7.523, 14.383], [9.368, 2.627, 7.532], [9.987, 1.081, 13.963], [7.318, 6.586, 5.377], [1.026, 5.926, 5.781], [5.529, 4.662, 5.922], [1.274, 2.808, 19.564], [3.862, 6.354, 21.902], [6.349, 1.108, 23.662], [3.862, 9.854, 21.904], [6.442, 2.975, 19.491], [6.392, 6.355, 21.705], [1.145, 6.35, 21.726], [5.142, 4.581, 20.089], [6.348, 4.606, 23.659], [3.55, 1.1, 23.722], [5.182, 1.15, 20.018], [8.789, 8.102, 23.725], [1.104, 4.601, 23.682], [6.349, 8.111, 23.655], [9.119, 2.847, 21.91], [5.228, 4.462, 15.658], [6.384, 10.009, 19.601], [1.275, 9.777, 19.655], [5.552, 8.103, 20.04], [4.669, 6.21, 17.942], [7.679, 4.56, 19.927], [6.391, 9.861, 21.701], [2.401, 6.352, 23.305], [8.2, 0.548, 16.556], [1.402, 6.367, 19.631], [7.254, 3.996, 15.702], [10.236, 1.099, 22.205], [9.088, 4.737, 18.477], [7.642, 9.852, 23.29], [10.469, 8.074, 20.112], [1.146, 9.852, 21.724], [2.287, 1.945, 14.962], [7.499, 3.587, 17.662], [2.401, 2.85, 23.305], [7.64, 1.314, 19.335], [10.234, 4.599, 22.208], [5.336, 9.841, 17.869], [7.642, 6.352, 23.292], [2.401, 9.852, 23.306], [9.118, 9.85, 21.908], [0.044, 9.732, 18.058], [2.471, 4.773, 19.123], [6.394, 2.85, 21.702], [3.755, 4.456, 17.407], [10.206, 2.932, 18.24], [7.881, 6.545, 18.415], [7.642, 2.849, 23.291], [3.549, 8.102, 23.721], [4.98, 4.604, 22.186], [0.754, 3.073, 16.26], [6.163, 6.225, 19.521], [1.146, 2.846, 21.723], [3.864, 2.853, 21.906], [9.378, 7.961, 18.203], [9.285, 0.935, 18.13], [2.369, 8.132, 18.985], [4.979, 8.105, 22.184], [4.982, 1.104, 22.185], [0.145, 3.73, 14.05], [1.105, 8.103, 23.682], [8.788, 4.599, 23.723], [0.163, 1.234, 16.508], [10.235, 8.102, 22.207], [7.978, 9.342, 18.629], [10.459, 1.074, 20.038], [8.977, 8.179, 16.31], [1.106, 1.103, 23.682], [8.792, 1.098, 23.724], [7.453, 5.771, 14.89], [9.119, 6.351, 21.913], [3.548, 4.603, 23.72], [2.406, 0.939, 19.582], [9.883, 10.038, 15.277], [2.348, 4.53, 15.88], [2.698, 3.832, 13.815], [0.078, 6.277, 18.126], [3.844, 8.236, 16.938], [5.338, 6.344, 14.374], [4.974, 2.961, 17.97], [9.211, 5.901, 12.356], [5.535, 7.972, 15.746], [3.086, 7.593, 14.629], [8.113, 3.022, 14.19], [9.577, 5.918, 14.527], [9.518, 4.489, 16.301], [7.074, 9.258, 16.335], [1.491, 9.751, 14.528], [4.365, 1.795, 11.995], [0.036, 4.608, 20.091], [3.896, 1.116, 18.056], [0.254, 4.497, 11.357], [3.176, 10.354, 16.365]]}, "structure_after_r2SCAN": {"cell_angstrom": [10.5, 10.5, 29.0], "elements": "Si Si Si O O Si O Si O O O O O Si O Si O Si O O O Si O O Si O O O O O Si Si Si O Si Si O Si O O O O Si O Si O O O O O Si Si O O O Si Si O O O Si O O Si O O O O O O O O Hf O O O Hf O O O O O O O O O O O Hf Hf O O O O Hf O Hf Hf Hf Hf Hf O O O O Hf O Hf O Hf Hf O O O O Hf O O Hf O Hf Hf Hf O O Hf Hf O Hf Hf O O O O Hf O O O O O O O O O Tm O Tm O Gd Gd O O O O O Tm O Tm O O O Gd Gd O", "tags": "10000010011110101010001000001111110011000001101000111111111011110110100012221221221222211111122111212121121212221121112221122111221221211122122111111111111111111111", "positions_angstrom": [[2.918, 5.451, 11.211], [4.351, 6.326, 8.858], [2.448, 8.462, 8.009], [2.838, 4.144, 6.169], [7.627, 9.33, 5.311], [5.653, 1.527, 7.759], [5.162, 0.732, 9.066], [7.677, 0.293, 6.006], [6.146, 0.677, 6.439], [3.733, 0.158, 13.71], [7.345, 7.837, 12.205], [3.921, 6.48, 10.406], [1.78, 5.319, 12.478], [7.079, 5.138, 6.112], [8.228, -0.214, 11.613], [1.261, 4.443, 6.419], [3.297, 3.956, 10.533], [0.442, 7.311, 6.36], [3.828, 9.979, 10.998], [1.574, 8.473, 6.626], [0.241, 3.421, 5.618], [9.214, 2.897, 5.934], [7.744, 9.349, 14.168], [8.537, 1.519, 5.275], [8.112, 7.9, 5.942], [5.745, 7.101, 8.7], [7.882, 7.853, 7.562], [10.353, 6.924, 7.811], [9.826, 7.962, 10.96], [1.693, 8.307, 12.051], [0.726, 8.792, 10.811], [9.445, 0.748, 11.166], [7.331, 9.448, 12.631], [9.649, 5.027, 9.728], [7.291, 6.694, 8.552], [4.309, 4.074, 6.848], [5.865, 10.09, 12.534], [9.172, 2.302, 13.516], [3.362, 9.729, 8.357], [4.557, 2.524, 7.16], [8.149, 4.062, 5.55], [8.451, 0.153, 7.424], [8.473, 1.536, 8.292], [0.313, 10.361, 11.119], [3.721, 0.217, 9.546], [7.405, 5.312, 7.703], [1.438, 8.571, 9.372], [3.285, 7.091, 7.924], [7.002, 2.208, 8.362], [9.685, 7.836, 5.507], [4.448, 0.281, 12.269], [8.585, 7.02, 11.378], [7.786, 6.632, 10.058], [1.438, 5.862, 10.147], [9.323, 2.3, 11.842], [1.521, 8.29, 13.667], [2.475, 0.414, 14.698], [9.173, 1.2, 9.665], [1.853, 2.652, 12.138], [4.376, 4.826, 8.282], [3.007, 2.486, 11.044], [4.119, 5.253, 12.573], [2.027, 2.71, 17.534], [0.341, 5.663, 8.89], [0.984, 4.418, 8.039], [2.734, 1.484, 9.785], [0.054, 7.815, 14.149], [9.368, 2.627, 7.532], [9.51, 0.769, 13.67], [7.318, 6.586, 5.377], [1.026, 5.926, 5.781], [5.529, 4.662, 5.922], [0.974, 2.648, 19.279], [3.622, 6.222, 21.579], [6.109, 0.975, 23.338], [3.622, 9.721, 21.58], [6.21, 2.845, 19.153], [6.151, 6.222, 21.381], [0.904, 6.218, 21.402], [4.902, 4.44, 19.781], [6.108, 4.473, 23.335], [3.309, 0.968, 23.398], [4.925, 1.028, 19.71], [8.549, 7.969, 23.401], [0.863, 4.468, 23.358], [6.109, 7.978, 23.331], [8.878, 2.715, 21.586], [4.848, 4.317, 15.116], [6.107, 9.875, 19.278], [0.996, 9.654, 19.324], [5.274, 7.97, 19.747], [4.532, 6.072, 17.63], [7.434, 4.38, 19.62], [6.151, 9.728, 21.377], [2.16, 6.219, 22.981], [7.976, 0.332, 16.309], [1.161, 6.273, 19.334], [6.786, 3.889, 15.411], [9.996, 0.966, 21.881], [8.85, 4.627, 18.178], [7.402, 9.72, 22.966], [10.206, 7.976, 19.818], [0.905, 9.72, 21.4], [2.184, 1.99, 14.885], [7.256, 3.484, 17.324], [2.16, 2.717, 22.981], [7.366, 1.166, 18.981], [9.993, 4.466, 21.884], [5.112, 9.716, 17.534], [7.401, 6.219, 22.968], [2.16, 9.719, 22.982], [8.878, 9.717, 21.584], [-0.256, 9.622, 17.717], [2.302, 4.787, 18.848], [6.153, 2.718, 21.378], [3.484, 4.38, 17.195], [9.934, 2.828, 17.979], [7.655, 6.414, 18.207], [7.401, 2.716, 22.967], [3.309, 7.969, 23.398], [4.74, 4.471, 21.862], [0.522, 3.071, 15.971], [5.911, 6.1, 19.218], [0.906, 2.713, 21.399], [3.624, 2.72, 21.582], [9.117, 7.832, 17.986], [9.052, 0.888, 17.794], [2.082, 8.034, 18.695], [4.739, 7.973, 21.86], [4.741, 0.971, 21.861], [-0.204, 3.404, 14.018], [0.865, 7.97, 23.358], [8.547, 4.466, 23.399], [-0.102, 1.222, 16.183], [9.994, 7.969, 21.883], [7.657, 9.118, 18.353], [10.188, 0.944, 19.722], [8.729, 7.851, 16.064], [0.865, 0.97, 23.358], [8.551, 0.965, 23.4], [7.214, 5.634, 14.654], [8.879, 6.218, 21.589], [3.308, 4.47, 23.396], [2.118, 0.778, 19.264], [9.734, 9.833, 15.098], [2.082, 4.55, 15.741], [2.896, 3.939, 13.757], [-0.173, 6.185, 17.867], [3.572, 8.077, 16.508], [5.495, 6.545, 13.576], [4.77, 2.889, 17.602], [9.064, 5.869, 12.432], [5.319, 7.854, 15.32], [2.713, 7.656, 14.535], [7.711, 2.768, 14.082], [9.287, 6.154, 14.666], [9.346, 4.51, 16.124], [6.832, 9.058, 16.109], [1.316, 9.913, 14.13], [4.338, 1.864, 11.866], [-0.178, 4.488, 19.792], [3.645, 1.037, 17.743], [0.072, 4.308, 11.523], [2.858, 10.24, 16.134]]}, "notes_on_the_results": {"known_limit": "Where our DFT code holds a lanthanide's 4f shell in the core, it uses pslibrary's PAW files with an added f projector. That projector was set by agreement with VASP, so a repeat in VASP isn't wholly independent. "}, "run_times": ["melt and quench of 2 cells with the learned potential PET-MAD, 64 runs (164 atoms): 3,252 to 5,712 s each on 4 vCPUs (AMD EPYC, Intel Xeon).", "r²SCAN relaxation in VASP, 128 runs (164 atoms): 1,380 to 11,804 s each on 16 vCPUs (AMD EPYC, Intel Xeon).", "HSE06 single point in VASP, 4 runs (164 atoms): 1,364 to 2,276 s each on 16 vCPUs (AMD EPYC)."]}